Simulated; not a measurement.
{"title": "Al(CH₃)₃(g) + H* → Al(CH₃)₂* + CH₄(g), at a surface Al atom on H-covered AlN(0001)", "sort": "exchange with a surface group", "process": "epitaxy on AlN from the vapour, or its doping, pretreatment or contamination", "equation": "Al(CH₃)₃(g) + H* → Al(CH₃)₂* + CH₄(g)", "surface": "H-covered AlN(0001): the face that ends in Al. Three top atoms in four bear H. The site is a surface Al atom. In the equation, * marks a group on the surface.", "molecules": ["trimethylaluminium"], "series": [{"series": "exchange with a surface group, as the crystal changes (reaction: Al(CH₃)₃(g) + H* → Al(CH₃)₂* + CH₄(g); face: (0001); cover of the other sites: H)", "what_changes": "the crystal", "here": "AlN, at a surface Al atom, with one top atom in four uncovered"}, {"series": "exchange with a surface group, as the reaction changes (crystal: AlN; face: (0001); cover of the other sites: H; at a surface Al atom, with one top atom in four uncovered)", "what_changes": "the reaction", "here": "Al(CH₃)₃(g) + H* → Al(CH₃)₂* + CH₄(g)"}, {"series": "exchange with a surface group, as the face changes (reaction: Al(CH₃)₃(g) + H* → Al(CH₃)₂* + CH₄(g); crystal: AlN; cover of the other sites: H)", "what_changes": "the face", "here": "(0001), at a surface Al atom, with one top atom in four uncovered"}], "method": {"slab": "The slab has 8 atomic layers, and was built at the bulk's r²SCAN+rVV10 lattice constants. Its lowest two layers are held, as is the underside's ending of H on three dangling bonds in four and BF₃ on the fourth. The top's reconstruction and cover were chosen, and weren't tested against others. For this record DFT relaxed all but the 45 held atoms of the slab's 126 (Al₄₈B₃N₄₈H₁₈F₉), in a periodic cell of 10.75 by 10.75 Å at 120° (1.00 nm²) that is 27.5 Å high.", "dft": "Plane-wave PAW DFT in our DFT code, with a cutoff of 570 eV (around which the plane waves fade out), a 2×2 mesh of k-points shifted from Γ by 0.5 and 0.5 of a step, Gaussian smearing of 0.02 eV and a dipole correction. Each gas is one molecule in a box, at the same cutoff. Structures were converged on r²SCAN+rVV10's own forces, to 0.03 eV/Å unless a doubt says otherwise, by our optimiser, in which a learned potential only chooses the next point. Each energy is then a single point with a search for lower electronic states, magnetic ones included. The values in HSE06-D3(BJ), rev-vdW-DF2, RPBE and ωB97M-V are such single points on r²SCAN+rVV10's structures, and not those methods' own minima or saddles. RPBE has no dispersion term, so can put a state that dispersion binds, as it does a large adsorbed molecule, far too high.", "search": "Paths were searched with the potential PET-MAD (PET-MAD-S 1.6, learned from r²SCAN without spin), with D3(BJ) added. From 1 choice of reacting atoms it relaxed 112 poses with the bonds half made, tried to climb from 16 of them to saddles, and drove the bonds from 10 other starts, and found 10 paths, repeats included. 2 of the lowest paths were then tried in DFT. The record gives one that runs downhill from the gas if there is one, and otherwise the lowest, preferring those without side reactions. Each saddle has a negative curvature in DFT, and was followed down on both sides. A lower path, or another reaction altogether, may exist. Any barrier between the gas and the path's start wasn't searched for in DFT.", "zero_point_terms": "They are harmonic, from the vibrations of 18 atoms at and around the reacting bonds, with all the others held. Each is for r²SCAN+rVV10's own states, and needn't suit a method whose value is between others.", "warnings": "The optimiser's points go through the program's interface for dynamics, which can warn of a trajectory's energy whenever the search jumps to an unrelated structure. A real change of electronic state at a given structure shows against its single point, and is then listed as a doubt."}, "known_errors": ["This sort of step hasn't been checked against measurements. Where 17 of our saddles' energies from the gas were set against experiments, mostly for small molecules on silicon and metals, r²SCAN+rVV10 was off by 0.38 eV on average (70% of their mean size), and too low in 16. On the same structures the error was 0.30 eV (55%) in rev-vdW-DF2, 0.28 eV (51%) in RPBE.", "In 94 random steps of this kind, a second search with two to four times the tries found a path more than 0.1 eV lower, or one with no barrier, in 6, where barriers averaged 1.0 eV. Six slower ones hadn't ended, and neither search can find a mechanism that wasn't among its routes.", "On our structures, mostly of non-metals, VASP's single points repeated 133 of r²SCAN+rVV10's barriers to 0.008 eV on average (1% of their mean size), and 159 reaction energies to 0.012 eV (1%). A finer k-mesh moved such values by under 0.01 eV on average (under 1%), and by 0.17 eV at most.", "Energies are electronic ones, extrapolated to no smearing, with no zero-point, thermal or entropy terms and no spin–orbit coupling. They hold for this slab and coverage, and the slab's size wasn't varied for this case."], "doubts": ["Some of these results are doubtful; see the notes after them."], "reacting_bonds": {"site_and_mechanism": "the molecule's C atom bonds to the surface group's H atom, and the rest of the molecule stays on the surface", "bonds_to_form": ["C128–H125"], "bonds_to_break": ["Al127–C128", "Al6–H125"], "pairs_that_the_search_drew_together": ["Al127–Al6"]}, "outcome": "One saddle was found on the path.", "values": [{"quantity": "barrier, with further reactions", "definition": "The energy of the saddle less that of the path's start. It isn't that of the equation as written, since other bonds have changed too (in the path's start, Al1–C132 and H125–Al127 formed, and Al127–C132 parted).", "eV": {"r²SCAN+rVV10": 1.97, "HSE06-D3(BJ)": 1.95, "rev-vdW-DF2": 1.92, "RPBE": 1.96, "ωB97M-V": 2.32}, "agreement": "The slab's 4 methods with dispersion span 0.40 eV, or 20% of r²SCAN+rVV10's value.", "zero_point_term_to_add_eV": {"r²SCAN+rVV10": -0.04}}, {"quantity": "saddle's energy from the gas", "definition": "The energy of the saddle less that of the reactants apart. It's negative where the saddle lies below the gas's level.", "eV": {"r²SCAN+rVV10": -0.1, "HSE06-D3(BJ)": -0.26, "rev-vdW-DF2": 0.08, "RPBE": 1.05, "ωB97M-V": 0.25}, "agreement": "The slab's 4 methods with dispersion disagree on the sign, and span 0.51 eV. RPBE, without dispersion, has the opposite sign to r²SCAN+rVV10.", "zero_point_term_to_add_eV": {"r²SCAN+rVV10": 0.06}}, {"quantity": "reverse barrier, with further reactions", "definition": "The energy of the saddle less that of the path's end. It isn't that of the equation as written, since other bonds have changed too (in the path's end, Al1–C132 and H126–Al127 formed, and Al127–C132 parted).", "eV": {"r²SCAN+rVV10": 1.89, "HSE06-D3(BJ)": 2.01, "rev-vdW-DF2": 1.94, "RPBE": 2.18, "ωB97M-V": 2.21}, "agreement": "The slab's 4 methods with dispersion span 0.32 eV, or 17% of r²SCAN+rVV10's value.", "zero_point_term_to_add_eV": {"r²SCAN+rVV10": -0.1}}, {"quantity": "reaction energy, with further reactions", "definition": "The energy of the products apart less that of the reactants apart. It's negative where the step releases energy. The surface after was relaxed from this path's end, and may not be in its lowest form. It isn't that of the equation as written, since other bonds have changed too (in the surface after the step, Al1–C132 and H126–Al127 formed, and Al127–C132 parted).", "eV": {"r²SCAN+rVV10": -1.88, "HSE06-D3(BJ)": -2.13, "rev-vdW-DF2": -1.75, "RPBE": -1.2, "ωB97M-V": -1.81}, "agreement": "The slab's 4 methods with dispersion agree on the sign, and span 0.38 eV, or 20% of r²SCAN+rVV10's value. RPBE, without dispersion, has the same sign as r²SCAN+rVV10.", "zero_point_term_to_add_eV": {"r²SCAN+rVV10": 0.13}}, {"quantity": "reaction energy to the lowest product found"}, {"quantity": "reaction energy before anything leaves, with further reactions", "definition": "The energy of the path's end less that of the reactants apart. It isn't that of the equation as written, since other bonds have changed too (in the path's end, Al1–C132 and H126–Al127 formed, and Al127–C132 parted).", "eV": {"r²SCAN+rVV10": -1.99, "HSE06-D3(BJ)": -2.28, "rev-vdW-DF2": -1.86, "RPBE": -1.13, "ωB97M-V": -1.96}, "agreement": "The slab's 4 methods with dispersion agree on the sign, and span 0.42 eV, or 21% of r²SCAN+rVV10's value. RPBE, without dispersion, has the same sign as r²SCAN+rVV10.", "zero_point_term_to_add_eV": {"r²SCAN+rVV10": 0.17}}, {"quantity": "desorption energy of what leaves, with further reactions", "definition": "The energy of the products apart less that of the path's end. It includes the surface's relaxation afterwards, and no barrier to it was searched for. It isn't that of the equation as written, since other bonds have changed too (in the surface after the step, Al1–C132 and H126–Al127 formed, and Al127–C132 parted; in the path's end, Al1–C132 and H126–Al127 formed, and Al127–C132 parted).", "eV": {"r²SCAN+rVV10": 0.11, "HSE06-D3(BJ)": 0.14, "rev-vdW-DF2": 0.11, "RPBE": -0.07, "ωB97M-V": 0.14}, "agreement": "The slab's 4 methods with dispersion agree on the sign, and span 0.03 eV, or 27% of r²SCAN+rVV10's value. RPBE, without dispersion, has the opposite sign to r²SCAN+rVV10.", "zero_point_term_to_add_eV": {"r²SCAN+rVV10": -0.04}}], "rate_constants": {"about": "log₁₀ of rates in s⁻¹ over one saddle at one site, by harmonic transition-state theory. Each takes its method's energies, and r²SCAN+rVV10's quantum vibrations of the atoms that the zero-point terms cover, with those under 50 cm⁻¹ raised to that. The spread is that of the methods with dispersion. It isn't the whole error, since tunnelling, other paths, anharmonic motion and the other atoms' entropy are left out. None is given where a barrier is too low for the theory, or from a molecule that the method binds by under 3kT. They haven't been checked against measurements, and aren't rates of growth or etching.", "tables": [{"of": "From the gas over the saddle. It's for a free site and an ideal gas at 1 Torr, and holds while adsorbed molecules mostly desorb again. None is given where they would mostly fill the site.", "rates": [{"celsius": 1100, "log10_per_second": {"r²SCAN+rVV10": -0.9, "HSE06-D3(BJ)": -0.3, "rev-vdW-DF2": -1.5, "RPBE": -5.1, "ωB97M-V": -2.2}, "spread_in_decades": 1.9}, {"celsius": 1350, "log10_per_second": {"r²SCAN+rVV10": -0.8, "HSE06-D3(BJ)": -0.3, "rev-vdW-DF2": -1.3, "RPBE": -4.3, "ωB97M-V": -1.9}, "spread_in_decades": 1.6}, {"celsius": 1600, "log10_per_second": {"r²SCAN+rVV10": -0.7, "HSE06-D3(BJ)": -0.3, "rev-vdW-DF2": -1.2, "RPBE": -3.8, "ωB97M-V": -1.6}, "spread_in_decades": 1.3}]}]}, "states": {"about": "All of these are r²SCAN+rVV10's, unless a key names another method. An atom's number is its place in the cell, and a bonded neighbour is any atom within about 1.3 times the sum of the covalent radii, which at a saddle can be a mere contact. Energies count from the surface before the step, with any arriving gas far away. An imaginary wavenumber is from DFT's curvature along a direction that the optimiser's model gave, so its size is a lower limit. Stiff vibrations are the harmonic ones above 1300 cm⁻¹, of the atoms around the reacting bonds alone. Bader's charges are left out where their basins were doubtful, and on a slab with covalent bonds between like atoms, where their signs can mislead. Löwdin's are on another scale, and are too positive by the electrons that their orbitals miss, as their mean shows. A slab's gap and edges are those of the whole thin slab at its k-points, surface states and underside included, so they aren't the material's own. Those points omit Γ, so they can overstate even the slab's gap, and serve only to compare states. Where a molecule has no bound empty level, its LUMO is a state of its box. The dipole is the whole cell's, and is positive where its positive end is on top.", "in_order": [{"state": "the surface before the step", "is": "a minimum", "lengths_Å": {"Al6–H125": 1.58}, "stiff_vibrations_per_cm": [1946], "bonded_neighbours_Å": {"Al6": "H125 1.58, N17 1.91, N16 1.93, N20 1.93", "H125": "Al6 1.58"}, "bader_charges_e": {"Al6": 2.44, "H125": -0.74}, "loewdin_charges_e": {"Al6": 0.92, "H125": -0.16, "mean of all atoms": 0.03}, "gap_eV": {"r²SCAN+rVV10": 4.08, "HSE06-D3(BJ)": 4.86}, "band_edges_from_the_vacuum_eV": {"r²SCAN+rVV10": {"highest_filled": -8.15, "lowest_empty": -4.07}, "HSE06-D3(BJ)": {"highest_filled": -8.65, "lowest_empty": -3.79}}, "dipole_e_Å": -0.35}, {"state": "the arriving gas", "is": "a molecule of AlC₃H₉", "lengths_Å": {"Al127–C128": 1.95}, "bonded_neighbours_Å": {"Al127": "C132 1.95, C128 1.95, C136 1.95", "C128": "H130 1.09, H131 1.09, H129 1.10, Al127 1.95"}, "bader_charges_e": {"Al127": 2.35, "C128": -0.75}, "loewdin_charges_e": {"Al127": 1.21, "C128": -0.89, "mean of all atoms": 0.03}, "homo_lumo_gap_eV": {"r²SCAN+rVV10": 5.76, "HSE06-D3(BJ)": 6.41}}, {"state": "the path's start", "is": "a minimum", "energy_eV": -2.07, "lengths_Å": {"C128–H125": 3.03, "Al127–C128": 1.94, "Al6–H125": 1.69, "Al127–Al6": 3.39}, "bonded_neighbours_Å": {"Al6": "H125 1.69, N16 1.87, N17 1.87, N20 1.89", "H125": "Al6 1.69, Al127 1.78", "Al127": "H125 1.78, C128 1.94, C136 1.94, C132 2.37", "C128": "H130 1.09, H131 1.09, H129 1.09, Al127 1.94"}, "bader_charges_e": {"Al6": 2.47, "H125": -0.82, "Al127": 2.35, "C128": -0.77, "sum over the atoms from the gas": 0.04}, "loewdin_charges_e": {"Al6": 1.07, "H125": -0.24, "Al127": 1.13, "C128": -0.85, "mean of all atoms": 0.03}, "gap_eV": {"r²SCAN+rVV10": 3.94, "HSE06-D3(BJ)": 4.83}, "dipole_e_Å": 0.21, "other_bonds_since_the_reactants": "Al1–C132 and H125–Al127 formed, and Al127–C132 parted"}, {"state": "the saddle", "is": "a saddle", "energy_eV": -0.1, "lengths_Å": {"C128–H125": 1.57, "Al127–C128": 2.15, "Al6–H125": 2.07, "Al127–Al6": 2.8}, "angles_deg": {"Al127–C128–H125": 50, "Al6–H125–C128": 174}, "imaginary_wavenumber_per_cm": 1279, "bonded_neighbours_Å": {"Al6": "N17 1.91, N16 1.92, N20 1.94, Al127 2.80", "H125": "Al127 1.65", "Al127": "H125 1.65, H126 2.02, C136 1.95, C128 2.15, C132 2.17, Al6 2.80", "C128": "H130 1.09, H131 1.09, H129 1.10, Al127 2.15"}, "bader_charges_e": {"Al6": 2.25, "H125": -0.81, "Al127": 2.31, "C128": -0.5}, "loewdin_charges_e": {"Al6": 0.79, "H125": 0.1, "Al127": 0.92, "C128": -0.75, "mean of all atoms": 0.03}, "gap_eV": {"r²SCAN+rVV10": 2.25, "HSE06-D3(BJ)": 2.86}, "dipole_e_Å": 0.21, "other_bonds_since_the_reactants": "Al1–C132, H125–Al127 and H126–Al127 formed"}, {"state": "the path's end", "is": "a minimum", "energy_eV": -1.99, "lengths_Å": {"C128–H125": 1.09, "Al127–C128": 3.97, "Al6–H125": 4.05, "Al127–Al6": 2.57}, "bonded_neighbours_Å": {"Al6": "N16 1.91, N17 1.93, N20 1.93, Al127 2.57", "H125": "C128 1.09", "Al127": "H126 1.82, C136 1.94, C132 2.41, Al6 2.57", "C128": "H130 1.09, H131 1.09, H129 1.09, H125 1.09"}, "loewdin_charges_e": {"Al6": 0.77, "H125": 0.19, "Al127": 0.71, "C128": -0.64, "mean of all atoms": 0.03}, "gap_eV": {"r²SCAN+rVV10": 3.0, "HSE06-D3(BJ)": 3.65}, "dipole_e_Å": 0.23, "other_bonds_since_the_reactants": "Al1–C132 and H126–Al127 formed, and Al127–C132 parted"}, {"state": "the surface after the step", "is": "a minimum", "lengths_Å": {"Al127–Al6": 2.56}, "bonded_neighbours_Å": {"Al6": "N16 1.91, N17 1.93, N20 1.94, Al127 2.56", "Al127": "H126 1.83, C136 1.94, C132 2.35, Al6 2.56"}, "loewdin_charges_e": {"Al6": 0.77, "Al127": 0.73, "mean of all atoms": 0.03}, "gap_eV": {"r²SCAN+rVV10": 2.96, "HSE06-D3(BJ)": 3.61}, "band_edges_from_the_vacuum_eV": {"r²SCAN+rVV10": {"highest_filled": -6.05, "lowest_empty": -3.09}, "HSE06-D3(BJ)": {"highest_filled": -6.43, "lowest_empty": -2.81}}, "dipole_e_Å": 0.23, "other_bonds_since_the_reactants": "Al1–C132 and H126–Al127 formed, and Al127–C132 parted"}, {"state": "the leaving gas", "is": "a molecule of CH₄", "lengths_Å": {"C128–H125": 1.09}, "bonded_neighbours_Å": {"H125": "C128 1.09", "C128": "H129 1.09, H130 1.09, H131 1.09, H125 1.09"}, "bader_charges_e": {"H125": -0.01, "C128": 0.02}, "loewdin_charges_e": {"H125": 0.21, "C128": -0.65, "mean of all atoms": 0.04}, "homo_lumo_gap_eV": {"r²SCAN+rVV10": 9.74, "HSE06-D3(BJ)": 10.18}}]}, "structures": {"about": "Positions in Å of the reacting groups and the atoms that hold them, with the vacuum along +z. The slab is periodic in its plane, so two bonded atoms may be printed a cell apart. The minima and saddles are r²SCAN+rVV10's.", "the path's start": "Al1 3.58 -0.01 16.14; Al6 3.57 3.08 16.06; N16 4.48 1.55 15.47; N17 1.80 3.10 15.46; N20 4.47 4.64 15.49; H125 3.55 3.06 17.75; H126 0.84 1.63 17.70; Al127 3.51 2.27 19.34; C128 5.19 2.61 20.26; H129 5.36 1.84 21.01; H130 6.07 2.66 19.62; H131 5.11 3.56 20.79; C132 3.58 0.24 18.13; H133 2.62 0.76 18.28; H134 3.57 -0.65 18.77; H135 4.52 0.78 18.31; C136 1.79 2.49 20.21; H137 1.22 3.32 19.78; H138 1.15 1.60 20.14; H139 1.96 2.71 21.27", "the saddle": "Al1 3.57 0.04 16.16; Al6 3.54 3.06 16.17; N16 4.49 1.55 15.47; N17 1.78 3.11 15.42; N20 4.47 4.63 15.50; H125 4.06 2.93 18.17; H126 1.09 1.60 17.66; Al127 2.82 1.94 18.63; C128 4.56 2.70 19.64; H129 4.68 1.81 20.28; H130 5.55 2.97 19.28; H131 4.15 3.52 20.24; C132 3.59 -0.05 18.24; H133 2.92 -0.05 19.12; H134 3.41 -1.12 18.03; H135 4.62 -0.01 18.61; C136 1.56 2.12 20.09; H137 1.04 3.09 20.01; H138 0.78 1.35 20.05; H139 2.03 2.08 21.07", "the path's end": "Al1 3.58 0.03 16.17; Al6 3.55 3.05 16.14; N16 4.49 1.55 15.45; N17 1.78 3.11 15.38; N20 4.47 4.63 15.49; H125 5.42 3.17 19.73; H126 1.06 1.69 17.70; Al127 2.64 2.27 18.41; C128 5.90 2.75 20.62; H129 5.76 1.67 20.64; H130 6.96 2.98 20.58; H131 5.46 3.19 21.51; C132 3.54 0.05 18.18; H133 2.59 0.14 18.73; H134 3.78 -1.00 18.44; H135 4.34 0.61 18.69; C136 2.19 2.43 20.29; H137 1.82 3.44 20.50; H138 1.41 1.72 20.58; H139 3.06 2.25 20.92"}, "notes_on_the_results": {"doubts": ["By the path's start, Al1–C132 and H125–Al127 formed, and Al127–C132 parted too. The equation doesn't show that, and the energies include it.", "By the path's end, H126–Al127 formed too. The equation doesn't show that, and the energies include it."]}, "run_times": ["relaxations with the learned potential PET-MAD and D3(BJ) (126 atoms): 29 s on 8 vCPUs (Intel Xeon).", "search for the step's paths with the learned potential PET-MAD and D3(BJ), 2 runs (139 atoms): 2,638 to 3,231 s each on 16 vCPUs (AMD EPYC).", "r²SCAN+rVV10 relaxation in our DFT code, with the learned potential PET-MAD choosing the steps, 11 runs (126 to 139 atoms): 48 to 958 s each on 16 vCPUs (AMD EPYC, AMD EPYC 9755, Intel Xeon).", "r²SCAN+rVV10 single point in our DFT code, with a search for lower electronic states, 14 runs (126 to 139 atoms): 72 to 639 s each on 16 vCPUs (AMD EPYC, Intel Xeon).", "r²SCAN+rVV10 relaxation of a molecule in our DFT code, with the learned potential PET-MAD choosing the steps, 2 runs (5 to 13 atoms): 24 to 46 s each on 8 vCPUs (AMD EPYC, AMD EPYC 9755).", "r²SCAN+rVV10 single point of a molecule in our DFT code, with a search for lower electronic states, 2 runs (5 to 13 atoms): 34 to 44 s each on 8 vCPUs (AMD EPYC, AMD EPYC 9755).", "r²SCAN+rVV10 search for saddles and their ends in our DFT code, with the learned potential PET-MAD choosing the steps (139 atoms): 1,453 s on 16 vCPUs (Intel Xeon).", "search for the lowest product with the learned potential PET-MAD and D3(BJ), 2 runs (139 atoms): 338 to 472 s each on 16 vCPUs (AMD EPYC).", "rev-vdW-DF2 single point in our DFT code, with a search for lower electronic states, 2 runs (126 to 134 atoms): 51 to 86 s each on 16 vCPUs (AMD EPYC).", "RPBE single point in our DFT code, with a search for lower electronic states, 2 runs (126 to 134 atoms): 41 to 69 s each on 16 vCPUs (AMD EPYC).", "HSE06-D3(BJ) single point in our DFT code, with a search for lower electronic states (134 atoms): 21 s on one H100.", "ωB97M-V single point in our DFT code, with a search for lower electronic states (134 atoms): 62 s on one H100.", "rev-vdW-DF2 single point of a molecule in our DFT code, with a search for lower electronic states, 2 runs (5 to 13 atoms): 31 to 37 s each on 8 vCPUs (AMD EPYC, Intel Xeon).", "RPBE single point of a molecule in our DFT code, with a search for lower electronic states, 2 runs (5 to 13 atoms): 12 to 19 s each on 8 vCPUs (AMD EPYC, AMD EPYC 9755).", "HSE06-D3(BJ) single point of a molecule in our DFT code, with a search for lower electronic states, 2 runs (5 to 13 atoms): 23 to 40 s each on 8 vCPUs (AMD EPYC, AMD EPYC 9755).", "ωB97M-V single point of a molecule in our DFT code, with a search for lower electronic states, 2 runs (5 to 13 atoms): 71 to 93 s each on 8 vCPUs (AMD EPYC, AMD EPYC 9755).", "HSE06-D3(BJ) single point in our DFT code, with a search for lower electronic states (126 atoms): 20 s on one H200.", "ωB97M-V single point in our DFT code, with a search for lower electronic states (126 atoms): 5,198 s on 16 vCPUs (Intel Xeon).", "rev-vdW-DF2 single points on 4 structures in our DFT code, with a search for lower electronic states (139 atoms): 450 s on 16 vCPUs (Intel Xeon).", "RPBE single points on 4 structures in our DFT code, with a search for lower electronic states (139 atoms): 362 s on 16 vCPUs (Intel Xeon).", "HSE06-D3(BJ) single points on 4 structures in our DFT code, with a search for lower electronic states (139 atoms): 2,925 s on 16 vCPUs (Intel Xeon).", "ωB97M-V single points on 4 structures in our DFT code, with a search for lower electronic states (139 atoms): 7,264 s on 16 vCPUs (AMD EPYC).", "r²SCAN+rVV10 force constants by finite differences in our DFT code, 5 runs (126 to 139 atoms): 237 to 2,769 s each on 16 vCPUs (AMD EPYC, Intel Xeon).", "r²SCAN+rVV10 force constants by finite differences in our DFT code, 2 runs (5 to 13 atoms): 110 to 387 s each on 8 vCPUs (AMD EPYC, AMD EPYC 9755)."]}